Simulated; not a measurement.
{"formula": "CaBi2PdO6", "space_group": "R3", "property": "refractive index and optical absorption", "method": {"name": "r²SCAN by independent particles, moved to HSE06's gap, without excitons, local fields, phonons or spin–orbit coupling", "program": "dft", "known_error": "In our tests on 54 crystals with direct gaps over 1.2 eV, it missed the refractive index measured below the gap by 3% on average, while Abbe numbers were about a quarter too high, and absorption near the edge was often only half the measured."}, "notes": ["If p, d or f levels of Bi form a band edge, spin–orbit coupling mixes them, which can brighten a weak or forbidden transition, though not one that parity forbids.", "The onsets share the error of HSE06's gap. We have no test on such crystals, and in our tests on nine compounds of Pd, Pt or Ir without moments, none an oxide, fluoride or chloride, HSE06 missed the measured gap by 0.3 eV on average, either way.", "Coordinates of k are in the reciprocal axes of the conventional cell.", "The remaining notes are on the crystal's structure and ground state.", "In our tests on compounds of Rh, Ir, Pd, Pt or Au with oxygen or a halogen, the gap in r²SCAN was typically 30 to 50% narrower than HSE06's, which may itself be too wide."], "caution": "Some of these results are doubtful; see the notes after them.", "structure": {"cell": {"a": 5.8, "c": 14.47}, "sites": [["Ca", "3a", 0, 0, 0], ["Bi", "3a", 0, 0, 0.2189], ["Bi", "3a", 0, 0, 0.7254], ["Pd", "3a", 0, 0, 0.5151], ["O", "9b", 0.0062, 0.4121, 0.7779], ["O", "9b", 0.0457, 0.7636, 0.602]], "relaxed_in": "r²SCAN", "starting_structure": "a calculated one from the Alexandria database"}, "values": {"refractive_index_at_long_wavelengths": 2.51, "electronic_permittivity": 6.32, "refractive_index_at_589_nm": 2.72, "refractive_index_at_589_nm_by_polarisation": {"across c": 2.75, "along c": 2.64}, "birefringence_at_long_wavelengths": 0.074, "birefringence_at_589_nm": 0.117, "abbe_number": null, "onset_of_direct_absorption_at_1_per_μm_eV": 2.55, "onset_above_band_gap_eV": 0.21, "onset_of_direct_absorption_at_10_per_μm_eV": 2.91, "direct_absorption_at_589_nm_per_μm": 0, "efficiency_of_an_ideal_solar_cell_0.5_μm_thick_by_direct_absorption_percent": 10.4}, "ground_state": {"method": "r²SCAN", "program": "dft", "energy_above_hull_meV_per_atom": 58, "magnetic_order": "none"}, "notes_on_the_results": {"notes": ["Every transition is moved up by 0.97 eV, which makes the least direct gap 2.51 eV, as in HSE06. The band gap in HSE06 is 2.33 eV, and without phonons nothing is absorbed between the two.", "The transition across r²SCAN's least direct gap, at the zone-boundary point k = (0, 0.5, 1), is weak: its Kane energy 2|p|²/m is 0.08 eV, as a mean over polarisations (0.06 across c and 0.12 along c). The first transition at that point whose mean Kane energy is 1 eV or more lies 1.77 eV higher.", "The polarisations' onsets lie close together: their spread, from where one reaches 1 per μm to where all do, is 0.03 eV.", "Up to 10 eV, the mean ε₂, smoothed, has peaks of 3.5 at 3.1 eV, 11 at 5.3 eV and 8.7 at 6.9 eV.", "The mean index rises by 0.2880 from 656 to 486 nm, for an Abbe number of 6.0, which doesn't count, since the crystal absorbs at or near those wavelengths.", "Sunlight (AM1.5G) offers 8.4 mA/cm² above the band gap of 2.33 eV, of which a film 500 nm thick on a mirror, with no reflection at its front, absorbs 5.6 by direct transitions. With only the radiative loss of a perfect absorber with that gap, a film's efficiency would be 10.4%.", "Spin–orbit coupling, which is left out, narrows the least direct gap by 0.09 eV, and may move the onsets by as much."]}, "run_times": {"this_property": ["HSE06 single point with band energies (10 atoms, 5×5×5 k-mesh, bands at 4 k-points): 43 s on 16 vCPUs (AMD EPYC).", "r²SCAN single point with independent-particle optics, 2 runs (10 atoms, 5×5×5 k-mesh): 14 s (1 k-point for the optics, 25 empty bands) and 4.7 min (41 empty bands) on 4 vCPUs (AMD EPYC).", "Together these used 31 vCPU-minutes."]}}